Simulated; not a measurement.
{"formula": "K2CrPu3O12", "space_group": "C2/m", "property": "band gap", "method": {"name": "HSE06, without phonons or spin–orbit coupling", "program": "dft", "known_error": "We have no test on such magnets, and in our tests on four magnetic dioxides of actinides HSE06 missed the measured gap by 0.3 eV on average."}, "notes": ["HSE06 can hold up moments and open a false gap in a compound that is really a metal, as many with one d electron or a mixed valence are.", "Spin–orbit coupling, which is left out, splits a partly filled f shell, and may change this gap markedly.", "Coordinates of k are in the reciprocal axes of the conventional cell.", "The remaining notes are on the crystal's structure and ground state.", "A partly filled 5f shell has several states in r²SCAN, and a calculation can end in one that is up to 0.1 eV per atom above the lowest, with another gap and another ranking of the magnetic orders. An order of the 5f electrons can distort a crystal far more here than it really does: in our tests it strained a cubic one by 3.5%.", "r²SCAN puts the filled 5f levels of plutonium too high and the empty ones too low, so the real gap may be much wider than r²SCAN's, as it was by 1.5 to 2 eV in our tests of three dioxides.", "r²SCAN can choose the wrong magnetic order, or give one to a crystal that really has none."], "caution": "The crystal's structure or ground state is in some doubt; see the notes after the results.", "structure": {"cell": {"a": 12.27, "b": 7.757, "c": 7.378, "beta": 120.83}, "sites": [["K", "4i", 0.3232, 0, 0.5168], ["Cr", "2a", 0, 0, 0], ["Pu", "2c", 0, 0, 0.5], ["Pu", "4e", 0.25, 0.25, 0], ["O", "4i", 0.0554, 0, 0.2933], ["O", "4i", 0.325, 0, 0.0782], ["O", "8j", 0.1251, 0.1792, 0.0639], ["O", "8j", 0.1319, 0.1832, 0.6626]], "relaxed_in": "r²SCAN", "starting_structure": "a calculated one from the Alexandria database"}, "values": {"band_gap_eV": 1.95, "gap_type": "direct", "valence_top_at": "Γ", "conduction_bottom_at": "Γ", "least_direct_gap_eV": 1.95, "band_gap_with_spin_orbit_eV": null}, "ground_state": {"method": "r²SCAN", "program": "dft", "energy_above_hull_meV_per_atom": 182, "band_gap_eV": 0.58, "band_gap_with_spin_orbit_eV": 0.54, "magnetic_order": "ferromagnetic"}, "notes_on_the_results": {"notes": ["Both edges belong to the majority spin.", "The conduction bands are as low at the zone-boundary point k = (1, 0, −0.5), to within 0.01 eV.", "HSE06 with spin–orbit coupling isn't set up here for magnets. The change that the coupling makes in r²SCAN would leave a gap of 1.91 eV, but what it does to this partly filled shell there needn't hold in HSE06.", "The remaining notes are on the crystal's structure and ground state.", "The crystal's relaxation began in space group R-3m with 18 atoms in the primitive cell, and didn't keep that symmetry.", "The ground state's moments on plutonium are the spins alone, without the orbital moments that spin–orbit coupling brings. The real moments on plutonium, and their order, may be quite different, or they may vanish."]}, "run_times": {"this_property": ["HSE06 single point with band energies, 2 runs (18 atoms, 3×3×3 k-mesh, bands at 5 k-points, spin-polarised): 4.1 to 11 min each on 16 vCPUs.", "PBEsol+U single point, 2 runs (18 atoms, 2×2×2 k-mesh, spin-polarised): 23 to 28 s each on 4 vCPUs (Intel Xeon).", "PBEsol+U search for the lowest filling of the orbitals (18 atoms, 2×2×2 k-mesh, spin-polarised, light settings): 2.2 min on 4 vCPUs (Intel Xeon).", "Together these used 4.1 vCPU-hours."]}}